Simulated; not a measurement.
{"formula": "MgPt2Cu", "space_group": "P4/mmm", "property": "Bader charges", "method": {"name": "r²SCAN, with Bader's analysis of the density", "program": "our DFT code", "known_error": "In our tests on over 100 crystals, our DFT code's and VASP's mean charges of an element differed by 0.01 e in the median, and by about 0.3 e at most, in perchlorates, where our DFT code's match a calculation with all the electrons."}, "notes": ["A Bader charge is not an oxidation state: in a salt it's usually smaller, and in an alloy it also counts how the atoms share the space.", "Our own script averages the atoms' charges, and gives any maximum of the density on a bond between two like atoms of a non-metal or metalloid to those atoms.", "Electrons between the atoms, as in an electride, count as an atom's unless the density has a maximum there.", "The values leave out spin–orbit coupling."], "values": {"mean_charges_e": {"Mg": 1.64, "Pt": -0.92, "Cu": 0.19}, "mean_basin_volumes_Å3": {"Mg": 4.9, "Pt": 20.4, "Cu": 11.7}}, "structure": {"cell": {"a": 3.963, "c": 3.655}, "sites": [["Mg", "1a", 0, 0, 0], ["Pt", "2e", 0, 0.5, 0.5], ["Cu", "1c", 0.5, 0.5, 0]], "relaxed_in": "r²SCAN", "starting_structure": "a calculated one, made by putting other elements into a structure from the Materials Project or the Crystallography Open Database and relaxing it with the learned potential PET-OMat"}, "ground_state": {"method": "r²SCAN", "program": "our DFT code", "energy_above_hull_meV_per_atom": 0, "magnetic_order": "none"}, "run_times": {"this_property": ["Our DFT code, r²SCAN single point with Bader charges (4 atoms, 3,600 k-points): 24 s on 4 vCPUs (AMD EPYC)."]}}